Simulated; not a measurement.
{"formula": "K2TiOs3O12", "space_group": "C2", "property": "relaxed structure and formation energy", "method": {"name": "r²SCAN", "program": "dft", "known_error": "On oxides and halides in our tests, it missed measured formation enthalpies by 0.07 eV per atom and volumes by 1% on average. Its competing phases and elements may have used any of our builds. Put on one zero, their energies agreed within 0.13 meV per atom in nine of ten, but about one magnetic run in fifty ended in another state."}, "notes": ["A learned potential took the relaxation's first steps, and DFT finished it. No distortion of lower symmetry was looked for, except any that an order of spins or orbitals brings, so the crystal may be unstable against one.", "The values with spin–orbit coupling rest on a further run, with no atom moved and the spins started along c. All the others leave it out.", "The hull is built from a list of measured and predicted phases of these elements, in the same method. Most of those were relaxed by a learned potential and then loosely by DFT, which in a few left the potential's cell as it was.", "In our tests the cohesive energies of 22 transition metals missed by 0.4 eV per atom on average, and a compound carries its elements' errors in proportion.", "A label such as K1 counts that element's sites, in the structure's order.", "The formation energy is relative to bcc K, ω-Ti (lower in r²SCAN than its usual form), hcp Os and O₂ molecules.", "Our list of phases has no other structure of this formula, so none was compared.", "The magnetic orders were compared without spin–orbit coupling, which is strong on Os, and can change which is lowest.", "r²SCAN can choose the wrong magnetic order, or give one to a crystal that really has none."], "caution": "Some of these results are doubtful; see the notes after them.", "values": {"formation_energy_eV_per_atom": -1.639, "energy_above_hull_meV_per_atom": 51, "cohesive_energy_eV_per_atom": 5.24, "band_gap_eV": 0.07, "gap_is_direct": true, "least_direct_gap_eV": 0.07, "density_g_per_cm3": 5.68, "volume_Å3_per_atom": 14.44, "magnetic_order": "ferrimagnetic", "kind_of_order_is_decided_in_this_method": false, "net_moment_μB_per_formula_unit": 1.0, "formation_energy_with_spin_orbit_eV_per_atom": -1.644, "band_gap_with_spin_orbit_eV": 0.0, "dimensions_of_bonding": 3, "is_polar": true, "nearest_neighbours_Å": {"Os–O": 1.78, "Ti–O": 1.83, "K–O": 2.82}, "neighbours": {"K1": "9 O at 2.88 to 3.47 Å [4 more O at 3.60 to 3.67 Å]", "K2": "9 O at 2.82 to 3.51 Å [4 more O at 3.65 to 3.75 Å]", "Ti": "6 O at 1.83 to 2.14 Å [TiO₆ octahedron, uneven bonds, angles 82 to 101°]", "Os1, Os3 and Os4": "6 O at 1.78 to 1.96 Å [OsO₆ octahedron, angles 83 to 95°]", "Os2": "6 O (2 at 1.86, 2 at 1.94 and 2 at 1.96 Å) [OsO₆ octahedron, angles 83 to 93°]", "O1 and O4": "2 Os at 1.89 to 1.96 Å (134 to 138° apart) and 2 K at 2.82 to 3.23 Å", "O2, O5 and O6": "2 Os at 1.86 to 1.95 Å (141 to 145° apart) and 1 K at 3.19 to 3.51 Å", "O3": "2 Os at 1.91 Å (138° apart) and 1 K at 2.92 Å", "O7": "1 Os at 1.78 Å, 1 Ti at 2.14 Å (Os–O–Ti 144°) and 2 K at 3.40 and 3.47 Å", "O8 and O10": "1 Ti at 1.88 to 1.92 Å, 1 Os at 1.87 to 1.89 Å (Ti–O–Os 136 to 145°) and 1 K at 3.32 to 3.46 Å", "O9 and O11": "1 Os at 1.86 to 1.87 Å, 1 Ti at 1.97 to 1.98 Å (Os–O–Ti 134 to 143°) and 2 K (1 at 2.85 to 2.88 and 1 at 3.22 to 3.31 Å)", "O12": "1 Ti at 1.83 Å, 1 Os at 1.96 Å (Ti–O–Os 134°) and 2 K at 2.98 and 3.01 Å"}, "shortest_distances_of_other_pairs_Å": {"Ti–Os": 3.48, "Os–Os": 3.56, "K–Ti": 3.68, "K–Os": 3.72}, "lowest_mixture_of_other_formulas": [{"formula": "KOs2O6", "space_group": "P-1", "share_of_atoms": 0.5, "formation_energy_eV_per_atom": -1.335, "structure_is_from": "the Materials Project"}, {"formula": "KOsO4", "space_group": "I4_1/a", "share_of_atoms": 0.333, "formation_energy_eV_per_atom": -1.404, "structure_is_by_analogy": true}, {"formula": "TiO2", "space_group": "I4_1/amd", "share_of_atoms": 0.167, "formation_energy_eV_per_atom": -3.326, "structure_is_from": "the Materials Project"}], "energy_above_that_mixture_meV_per_atom": 51}, "structure": {"cell": {"a": 12.36, "b": 7.166, "c": 12.398, "beta": 108.73}, "sites": [["K", "4c", 0.1793, 0, 0.0777], ["K", "4c", 0.1894, 0.5436, 0.5612], ["Ti", "4c", 0.2471, 0.9696, 0.7358], ["Os", "2a", 0, 0.4535, 0], ["Os", "2b", 0, 0.9612, 0.5], ["Os", "4c", 0.0046, 0.2107, 0.7513], ["Os", "4c", 0.0079, 0.7114, 0.7529], ["O", "4c", 0.0194, 0.7584, 0.404], ["O", "4c", 0.0228, 0.1425, 0.4022], ["O", "4c", 0.0275, 0.9604, 0.2143], ["O", "4c", 0.0332, 0.2549, 0.9142], ["O", "4c", 0.0361, 0.4551, 0.7182], ["O", "4c", 0.0366, 0.6445, 0.9055], ["O", "4c", 0.1445, 0.4696, 0.0903], ["O", "4c", 0.1483, 0.6513, 0.2786], ["O", "4c", 0.1487, 0.2675, 0.2747], ["O", "4c", 0.1593, 0.1474, 0.7885], ["O", "4c", 0.1624, 0.7685, 0.7843], ["O", "4c", 0.1638, 0.9539, 0.5841]], "relaxed_in": "r²SCAN", "before_relaxation": {"source": "a calculated one from the Alexandria database", "space_group": "R-3m", "cell": {"a": 7.239, "c": 17.701}, "sites": [["K", "6c", 0, 0, 0.3771], ["Ti", "3a", 0, 0, 0], ["Os", "9d", 0.5, 0, 0.5], ["O", "18h", 0.1284, 0.8716, 0.1862], ["O", "18h", 0.1281, 0.8719, 0.9367]]}}, "notes_on_the_results": {"notes": ["The crystal's relaxation began in space group R-3m with 18 atoms in the primitive cell, and didn't keep that symmetry.", "Through its 6 O, Ti shares corners with 6 Os. Through its 6 O, each Os shares corners with 2 Ti and 4 Os (Os–O–Os 134 to 145°). That count leaves out K.", "The TiO₂ in the mixture lies 14 meV per atom below its usual form, which is in space group P4_2/mnm (COD 9001681).", "The magnetic order is undecided, since most of the net moment is that of Os spins, alone or in chains or layers, on which the other spins' couplings largely cancel, and no order was obtained that differs only in that these alternate.", "Against the structure on which the magnetic orders were first compared, the lowest one's relaxation shifts atoms by up to 0.56 Å.", "The band gap is direct, at the zone-boundary point k = (0, 0, 0.5). Both edges of the gap belong to the majority spin. Here k is in the reciprocal axes of the conventional cell.", "With spin–orbit coupling any gap is at most 0.02 eV.", "Without a U, the gap in r²SCAN of a compound with moments on an open d shell can be several times too narrow."]}, "run_times": {"relaxation_and_ground_state": ["The learned potential PET-MAD, first guess at the structure, which DFT may not use (18 atoms): 11 s on 4 vCPUs (Intel Xeon).", "r²SCAN single point, 5 runs (18 atoms): from 5 s (5×5×5 k-mesh, light settings) to 9 s (5×5×5 k-mesh, spin-polarised, light settings) on 4 vCPUs (AMD EPYC), summing to 38 s.", "r²SCAN single point, 12 runs (spin-polarised): from 9 s (18 atoms, 5×5×5 k-mesh, light settings) to 2.1 min (36 atoms, 192 k-points) on 16 vCPUs, summing to 7.2 min.", "r²SCAN relaxation, 4 runs (spin-polarised): from 30 s (18 atoms, 196 k-points, 7 steps) to 3.5 min (36 atoms, 81 k-points, 21 steps) on 16 vCPUs, summing to 7.6 min.", "r²SCAN single point, 2 runs (36 atoms, spin-polarised): 57 s (64 k-points, light settings) and 67 s (24 k-points) on 16 vCPUs.", "r²SCAN single point with band energies, 3 runs (36 atoms, spin-polarised): from 22 s (24 k-points, bands at 13 k-points) to 76 s (81 k-points, bands at 80 k-points) on 16 vCPUs (AMD EPYC), summing to 2.2 min.", "r²SCAN+SOC single point with band energies (36 atoms, 24 k-points, bands at 13 k-points): 1.7 min on 16 vCPUs (Intel Xeon).", "Together these used 5.6 vCPU-hours."]}}